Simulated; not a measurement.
{"formula": "Y4MnOSe6", "space_group": "P6_3mc", "property": "vacancy", "of": {"defect": "Se vacancy", "site": ["Se", "6c", 0.1291, 0.8709, 0.0579], "charge": 0}, "method": {"name": "r²SCAN supercell, relaxed in a fixed cell", "program": "dft", "known_error": "In 25 pure metals the vacancy's energy was 0.3 eV from the measured one on average and up to 1.1 eV off, and five vacancies other than O's in compounds with a gap were 0.2 to 1.1 eV too low; no alloy or metallic compound was checked, and of magnetic compounds only two oxides, whose O vacancies were 0.3 and 0.9 eV too high."}, "notes": ["It is in an antiferromagnetic supercell of 96 atoms that repeats every 11.6 Å.", "In the compound the chemical potential of Se is at most its element's, and wherever it is lower, the vacancy costs less by as much.", "Only the neutral defect was calculated, though in a crystal with a gap a charged one may cost less.", "An element's sites are numbered in the order in which the structure lists them.", "The remaining notes are on the crystal's structure and ground state.", "r²SCAN can choose the wrong magnetic order, or give one to a crystal that really has none."], "caution": "The crystal's structure or ground state is in some doubt; see the notes after the results.", "structure": {"cell": {"a": 9.405, "c": 6.833}, "sites": [["Y", "2b", "1/3", "2/3", 0], ["Y", "6c", 0.2026, 0.7974, 0.4498], ["Mn", "2a", 0, 0, 0.2888], ["O", "2b", "1/3", "2/3", 0.3309], ["Se", "6c", 0.1291, 0.8709, 0.0579], ["Se", "6c", 0.4664, 0.5336, 0.7351]], "relaxed_in": "r²SCAN", "starting_structure": "a guess, made by putting other elements into another crystal's structure, and relaxing or resizing it with learned potentials"}, "values": {"formation_energy_with_its_atom_put_in_its_element_eV": 3.72, "the_same_with_no_atom_moved_eV": 4.02, "element_as": "trigonal Se (space group P3_121)", "change_of_net_moment_muB": 0.0}, "ground_state": {"method": "r²SCAN", "program": "dft", "energy_above_hull_meV_per_atom": 62, "magnetic_order": "antiferromagnetic"}, "notes_on_the_results": {"notes": ["Of the sites that DFT relaxed, the cheapest is Se1.", "Relaxing moves the nearest atoms: 2 Mn by 0.06 to 0.67 Å inwards; 3 Y by 0.06 Å outwards on average. The only distance that shortens by 0.4 Å or more, to under 3.6 Å, is Mn–Mn, from 3.42 to 2.90 Å.", "The crystal's gap in r²SCAN is 1.97 eV, and the vacancy leaves 2.0 electrons in it, about 0.8 eV above the valence band.", "A learned potential (PET-OMat) gave DFT its first guesses, and found no other low minimum by pushing the atoms around this vacancy. From the undistorted crystal, DFT reached the same energy. Also relaxed: another Se1, 0.01 eV higher (its largest move is Mn's 0.65 Å, its shortest new contact is Mn–Mn at 2.91 Å and its highest filled level lies about 0.9 eV above the valence band); Se2, 0.12 eV higher (its largest move is Y's 0.48 Å, its shortest new contact is Se–Y at 3.04 Å and its highest filled level lies about 1.3 eV above the valence band); another Se2, 0.13 eV higher (its largest move is Y's 0.47 Å, its shortest new contact is Se–Y at 3.06 Å and its highest filled level lies about 1.3 eV above the valence band).", "The remaining notes are on the crystal's structure and ground state.", "Without a U, the gap in r²SCAN of a compound with moments on an open d shell can be several times too narrow."]}, "run_times": {"this_property": ["The learned potential PET-OMat, relaxations of a supercell with a vacancy (95 atoms, 4 defect positions): 2.1 min on 16 vCPUs (AMD EPYC).", "r²SCAN relaxation in a fixed cell, 9 runs (4 k-points, spin-polarised): from 2.0 min (96 atoms, 7 steps) to 6.8 min (95 atoms, 11 steps) on 16 vCPUs (AMD EPYC), summing to 39 min.", "r²SCAN single point, 10 runs (spin-polarised): from 18 s (48 atoms, 8 k-points) to 3.6 min (95 atoms, 8 k-points) on 16 vCPUs (AMD EPYC), summing to 19 min.", "Together these used 16 vCPU-hours.", "Its runs, timed or not, include those on the perfect crystal, but not any shared ones behind its element's energy."]}}